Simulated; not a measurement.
{"formula": "CaSnO3", "space_group": "Pnma", "property": "the elastic constants, and the bulk, shear and Young's moduli", "method": {"name": "small strains, starting from the crystal as relaxed in rVV10", "program": "VASP 6.6.1", "run_in": "rVV10", "as_run": ["VASP strained the relaxed crystal, in rVV10."], "in_general": "The cell is strained slightly along each independent direction, its atoms are relaxed, and the elastic constants are read from the stresses, in the ground state's own method and magnetic order. The moduli are Hill's means for a dense polycrystal at 0 K. They say how a perfect crystal gives at first, and nothing of when it yields or breaks. Our DFT code, VASP or ABINIT gives the forces and stresses, and our own scripts fit the constants to them. Outside our DFT code they also relax the atoms, and they correct VASP's stress for its cutoff."}, "notes": ["VASP strained the relaxed crystal, in rVV10."], "values": {"bulk_modulus_in_GPa": 144, "shear_modulus_in_GPa": 76, "Young's_modulus_in_GPa": 194}, "structure": {"cell": {"a": 5.769, "b": 8.005, "c": 5.582}, "sites": [["Ca", "4c", 0.0549, 0.25, 0.4855], ["Sn", "4a", 0, 0, 0], ["O", "4c", 0.4552, 0.25, 0.6108], ["O", "8d", 0.199, 0.5579, 0.6947]], "relaxed_in": "rVV10", "starting_structure": "a measured one from the Crystallography Open Database"}, "notes_on_the_results": {"notes": ["Elastic constants in GPa (atoms relaxed under strains of about 1%, x along a and y in the plane of a and b): C₁₁ = 267, C₁₂ = 89.5, C₁₃ = 104, C₂₂ = 240, C₂₃ = 87.1, C₃₃ = 231, C₄₄ = 67.5, C₅₅ = 76.3, C₆₆ = 85.5.", "A polycrystal, by Hill's mean: bulk modulus 144 GPa, shear modulus 76.0 GPa, Young's modulus 194 GPa, Poisson's ratio 0.28."]}, "run_times": {"this_calculation": ["The learned potential PET-OMat, finite-difference Hessian to precondition DFT's relaxation, 7 runs (20 atoms): 8 to 10 s each on 4 vCPUs (Intel Xeon), summing to 59 s.", "VASP, rVV10 relaxation in a fixed cell for the elastic constants, 7 runs (20 atoms, 72 k-points): from 3.5 min (2 steps) to 6.5 min (3 steps) on 32 vCPUs (AMD EPYC), summing to 34 min.", "Together these used 18 vCPU-hours."]}}